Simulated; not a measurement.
{"formula": "BaV3O8", "space_group": "P2_1/m", "property": "phonon spectrum", "method": {"name": "harmonic phonons by finite displacements in r²SCAN+U", "program": "The DFT code for the forces and phonopy 4.13 for the interpolation, with our own scripts for the force constants and sums", "known_error": "In our tests of r²SCAN on magnetic insulators, mostly with a U, the highest optical frequency at Γ, without any longitudinal shift, was typically 1% from the measured one and at worst 35% (17 crystals), and the entropy, which lacks the spins' part, up to 22% too low (4)."}, "notes": ["The force constants are from frozen waves at 8 distinct wavevectors, on a superlattice that is at least 11 Å across.", "The LO–TO splitting is from Born charges and ε∞ found by perturbation theory with PBEsol+U, on the crystal as relaxed in PBEsol+U, with a U of 2.4 eV on V, so the longitudinal modes and the highest frequency are less sure than the rest.", "The optical frequencies at Γ are without the shift of the longitudinal modes.", "The sums over the modes are given whether or not the crystal survives to each temperature, and leave out anharmonicity, thermal expansion and the spins' part.", "An instability between the calculated wavevectors could be missed, as could a weak one to a uniform strain.", "The Debye temperature is that of a Debye spectrum with the same mean frequency, and can lie far from the usual one, which rests on the sound waves.", "The dispersion's lines are in the reciprocal axes of the conventional cell, and run from Γ up to the wave that doubles the primitive cell. A point with * is interpolated, which is least sure for the lowest branches, and can make a real mode imaginary. At ζ = 0 the longitudinal modes have their shift for that direction.", "Wavevectors q are in the reciprocal axes of the conventional cell.", "The remaining notes are on the crystal's structure and ground state.", "r²SCAN+U can choose the wrong magnetic order, or give one to a crystal that really has none.", "A U can give moments to a compound with one d electron that really has none, as it does the metal SrVO₃, and VO₂, whose ions really pair."], "values": {"has_imaginary_modes": false, "highest_frequency_cm-1": 1061, "optical_frequencies_at_gamma_cm-1": [55, 58, 63, 70, 73, 76, 87, 88, 95, 109, 117, 122, 126, 135, 146, 146, 166, 179, 181, 201, 203, 214, 222, 231, 246, 259, 259, 266, 267, 296, 299, 308, 308, 316, 323, 324, 324, 326, 349, 350, 354, 367, 370, 375, 381, 382, 386, 402, 421, 426, 431, 494, 507, 754, 754, 757, 759, 811, 815, 838, 845, 889, 890, 908, 927, 970, 975, 977, 1014], "highest_longitudinal_frequency_at_gamma_cm-1": 1056, "frequencies_at_zone_boundary_cm-1": {"q = (1/2, 0, 1/2)": [32, 37, 46, 60, 74, 77, 80, 81, 84, 88, 97, 104, 105, 109, 119, 129, 141, 157, 159, 169, 183, 183, 186, 195, 202, 208, 245, 247, 249, 250, 253, 270, 299, 301, 302, 311, 315, 315, 325, 326, 331, 364, 365, 367, 373, 380, 382, 384, 390, 392, 404, 408, 415, 451, 477, 478, 753, 759, 809, 812, 814, 814, 828, 869, 902, 907, 924, 939, 967, 974, 1013, 1014], "q = (0, 0, 1/2)": [36, 36, 38, 47, 59, 66, 70, 78, 82, 86, 104, 104, 105, 106, 118, 119, 120, 162, 168, 171, 179, 189, 197, 206, 209, 226, 234, 249, 254, 256, 259, 273, 298, 301, 302, 310, 312, 317, 326, 332, 335, 349, 353, 357, 368, 370, 373, 377, 379, 393, 404, 419, 421, 442, 498, 504, 753, 756, 758, 759, 813, 813, 850, 862, 896, 910, 918, 929, 970, 978, 980, 1061], "q = (1/2, 0, 0)": [38, 47, 53, 53, 72, 72, 79, 80, 84, 88, 90, 94, 106, 123, 130, 136, 136, 140, 163, 164, 182, 184, 187, 197, 205, 206, 240, 243, 244, 244, 256, 273, 296, 300, 304, 308, 309, 321, 325, 334, 341, 358, 361, 368, 370, 380, 383, 388, 393, 397, 397, 407, 434, 439, 477, 483, 753, 759, 811, 814, 816, 817, 840, 864, 886, 898, 928, 952, 976, 976, 1000, 1002], "q = (1/2, 1/2, 1/2)": [39, 39, 58, 58, 72, 72, 75, 75, 101, 101, 115, 115, 135, 135, 149, 149, 156, 156, 189, 189, 202, 202, 218, 218, 234, 234, 240, 240, 250, 250, 261, 261, 268, 268, 273, 273, 306, 306, 317, 317, 345, 345, 355, 355, 366, 366, 394, 394, 400, 400, 415, 415, 423, 423, 471, 471, 749, 749, 787, 787, 833, 833, 871, 871, 902, 902, 921, 921, 981, 981, 986, 986], "q = (0, 1/2, 1/2)": [50, 50, 53, 53, 70, 70, 82, 82, 112, 112, 119, 119, 135, 135, 161, 161, 165, 165, 183, 183, 205, 205, 226, 226, 231, 231, 237, 237, 244, 244, 262, 262, 263, 263, 280, 280, 303, 303, 310, 310, 334, 334, 354, 354, 369, 369, 377, 377, 401, 401, 415, 415, 427, 427, 506, 506, 755, 755, 785, 785, 821, 821, 870, 870, 899, 899, 916, 916, 975, 975, 997, 997], "q = (0, 1/2, 0)": [60, 60, 68, 68, 72, 72, 99, 99, 113, 113, 125, 125, 131, 131, 140, 140, 163, 163, 180, 180, 203, 203, 213, 213, 234, 234, 235, 235, 245, 245, 260, 260, 265, 265, 286, 286, 308, 308, 316, 316, 336, 336, 353, 353, 361, 361, 377, 377, 399, 399, 419, 419, 431, 431, 507, 507, 754, 754, 786, 786, 821, 821, 863, 863, 908, 908, 918, 918, 970, 970, 993, 993], "q = (1/2, 1/2, 0)": [63, 63, 64, 64, 76, 76, 90, 90, 96, 96, 108, 108, 127, 127, 138, 138, 151, 151, 188, 188, 206, 206, 222, 222, 226, 226, 248, 248, 255, 255, 261, 261, 264, 264, 273, 273, 303, 303, 326, 326, 338, 338, 352, 352, 370, 370, 391, 391, 402, 402, 410, 410, 429, 429, 473, 473, 749, 749, 788, 788, 831, 831, 866, 866, 902, 902, 927, 927, 978, 978, 986, 986]}, "dispersion_cm-1": {"(ζ, 0, 0)": {"ζ = 0": [0, 0, 0, 55, 58, 63, 70, 73, 84, 87, 88, 95, 117, 118, 122, 126, 138, 146, 147, 166, 179, 181, 201, 203, 214, 226, 231, 246, 259, 260, 266, 270, 296, 299, 307, 308, 316, 323, 324, 324, 326, 349, 350, 354, 367, 370, 377, 381, 386, 402, 407, 421, 431, 437, 494, 507, 754, 757, 759, 811, 815, 835, 845, 850, 890, 892, 927, 966, 970, 976, 977, 1015], "ζ = 1/4*": [29, 38, 50, 54, 60, 68, 71, 82, 82, 88, 93, 94, 106, 114, 131, 132, 138, 139, 147, 167, 182, 185, 194, 198, 216, 216, 235, 244, 249, 254, 260, 272, 290, 298, 301, 312, 313, 324, 325, 333, 334, 355, 356, 363, 366, 375, 375, 387, 388, 396, 403, 416, 432, 439, 486, 495, 754, 759, 780, 811, 815, 833, 840, 859, 887, 896, 927, 957, 972, 977, 990, 1010], "ζ = 1/2": [38, 47, 53, 53, 72, 72, 79, 80, 84, 88, 90, 94, 106, 123, 130, 136, 136, 140, 163, 164, 182, 184, 187, 197, 205, 206, 240, 243, 244, 244, 256, 273, 296, 300, 304, 308, 309, 321, 325, 334, 341, 358, 361, 368, 370, 380, 383, 388, 393, 397, 397, 407, 434, 439, 477, 483, 753, 759, 811, 814, 816, 817, 840, 864, 886, 898, 928, 952, 976, 976, 1000, 1002]}, "(0, ζ, 0)": {"ζ = 0": [0, 0, 0, 55, 58, 63, 73, 76, 83, 87, 90, 95, 109, 117, 123, 126, 135, 146, 146, 166, 181, 184, 201, 203, 216, 222, 231, 247, 259, 259, 266, 267, 296, 299, 307, 308, 323, 324, 324, 326, 349, 350, 354, 364, 370, 375, 381, 382, 382, 386, 415, 421, 426, 431, 494, 507, 754, 757, 759, 782, 815, 838, 845, 889, 890, 908, 916, 927, 970, 975, 977, 1014], "ζ = 1/4*": [30, 50, 54, 66, 66, 78, 84, 85, 91, 107, 110, 122, 124, 132, 134, 137, 147, 150, 165, 173, 186, 192, 197, 202, 212, 219, 232, 246, 251, 254, 258, 262, 277, 292, 306, 310, 313, 314, 329, 335, 338, 341, 353, 355, 358, 362, 374, 377, 398, 399, 408, 424, 430, 433, 500, 506, 753, 756, 771, 784, 814, 838, 845, 883, 896, 911, 916, 923, 969, 973, 982, 1006], "ζ = 1/2": [60, 60, 68, 68, 72, 72, 99, 99, 113, 113, 125, 125, 131, 131, 140, 140, 163, 163, 180, 180, 203, 203, 213, 213, 234, 234, 235, 235, 245, 245, 260, 260, 265, 265, 286, 286, 308, 308, 316, 316, 336, 336, 353, 353, 361, 361, 377, 377, 399, 399, 419, 419, 431, 431, 507, 507, 754, 754, 786, 786, 821, 821, 863, 863, 908, 908, 918, 918, 970, 970, 993, 993]}, "(0, 0, ζ)": {"ζ = 0": [0, 0, 0, 55, 58, 63, 70, 73, 76, 87, 88, 95, 117, 122, 126, 133, 138, 146, 160, 166, 179, 181, 201, 203, 214, 222, 231, 246, 259, 265, 266, 269, 296, 301, 307, 308, 316, 323, 324, 324, 331, 349, 350, 354, 367, 370, 375, 381, 386, 386, 402, 421, 431, 431, 494, 507, 754, 754, 757, 759, 811, 815, 845, 866, 890, 899, 927, 942, 970, 975, 977, 1056], "ζ = 1/4*": [20, 23, 45, 52, 59, 61, 65, 75, 80, 86, 87, 98, 113, 115, 120, 123, 145, 154, 158, 169, 181, 183, 200, 204, 212, 224, 231, 248, 257, 258, 265, 272, 297, 300, 304, 309, 317, 317, 323, 331, 331, 349, 351, 356, 368, 370, 374, 381, 381, 389, 404, 421, 423, 439, 496, 506, 753, 755, 758, 759, 812, 814, 848, 864, 893, 902, 926, 935, 971, 976, 979, 1059], "ζ = 1/2": [36, 36, 38, 47, 59, 66, 70, 78, 82, 86, 104, 104, 105, 106, 118, 119, 120, 162, 168, 171, 179, 189, 197, 206, 209, 226, 234, 249, 254, 256, 259, 273, 298, 301, 302, 310, 312, 317, 326, 332, 335, 349, 353, 357, 368, 370, 373, 377, 379, 393, 404, 419, 421, 442, 498, 504, 753, 756, 758, 759, 813, 813, 850, 862, 896, 910, 918, 929, 970, 978, 980, 1061]}}, "density_of_states": {"bin_width_cm-1": 100, "percent_of_modes": [13, 18, 17, 20, 8, 1, 0, 5, 7, 9, 1]}, "mean_frequency_cm-1": 384, "mean_frequency_by_element_cm-1": {"Ba": 76, "V": 386, "O": 422}, "debye_temperature_of_the_mean_frequency_K": 737, "widest_gap_cm-1": 241, "branch_groups": [{"branches": 54, "range_cm-1": [0, 451], "kinetic_energy_percent": {"O": 65, "V": 24, "Ba": 11}}, {"branches": 2, "range_cm-1": [471, 507], "kinetic_energy_percent": {"V": 69, "O": 31}}, {"branches": 16, "range_cm-1": [748, 1061], "kinetic_energy_percent": {"O": 78, "V": 22}}], "zero_point_energy_meV_per_atom": 71.4, "vibrational_free_energy_meV_per_atom": {"50 K": 71, "100 K": 69, "200 K": 58, "298 K": 39, "600 K": -53, "1000 K": -229}, "vibrational_entropy_J_per_K_mol_atoms": {"50 K": 2.2, "100 K": 6.5, "200 K": 14.8, "298 K": 21.5, "600 K": 36.0, "1000 K": 48.0}, "isochoric_heat_capacity_J_per_K_mol_atoms": {"50 K": 3.9, "100 K": 8.9, "200 K": 15.2, "298 K": 18.5, "600 K": 22.6, "1000 K": 24.0}, "isochoric_specific_heat_at_298_K_J_per_g_K": 0.53, "mean_on_site_force_constant_N_per_m": {"Ba": 60, "V": 663, "O": 248}, "rms_displacement_along_one_axis_at_298_K_Å": {"Ba": 0.116, "V": 0.078, "O": 0.123}, "rms_displacement_along_one_axis_at_0_K_Å": {"Ba": 0.043, "V": 0.039, "O": 0.066}, "rms_displacement_by_axis_at_298_K_Å": {"Ba": {"a": 0.117, "b": 0.121, "c": 0.116}, "V": {"a": 0.073, "b": 0.074, "c": 0.087}, "O": {"a": 0.12, "b": 0.124, "c": 0.127}}}, "structure": {"cell": {"a": 7.436, "b": 5.542, "c": 8.218, "beta": 107.18}, "sites": [["Ba", "2e", 0.2142, 0.25, 0.4021], ["V", "2e", 0.0716, 0.25, 0.8645], ["V", "2e", 0.5844, 0.25, 0.8175], ["V", "2e", 0.7054, 0.25, 0.2807], ["O", "2e", 0.1687, 0.25, 0.0698], ["O", "2e", 0.5669, 0.25, 0.0114], ["O", "2e", 0.8191, 0.25, 0.813], ["O", "2e", 0.827, 0.25, 0.4833], ["O", "4f", 0.1335, 0.5021, 0.7742], ["O", "4f", 0.4766, 0.003, 0.6995]], "relaxed_in": "r²SCAN+U (U = 1 eV on V)", "starting_structure": "a calculated one from the Materials Project"}, "ground_state": {"method": "r²SCAN+U", "program": "dft", "energy_above_hull_meV_per_atom": 0, "magnetic_order": "antiferromagnetic"}, "notes_on_the_results": {"notes": ["The zone's boundary is listed only where a wave doubles the cell. The softest mode there has 50% of its kinetic energy on O and 46% on Ba, and moves the atoms mostly along b. O moves furthest.", "The forces are those of its calculated antiferromagnetic order at 0 K."]}, "run_times": {"this_property": ["r²SCAN+U single point, 183 runs (spin-polarised): from 53 s (48 atoms, 48 k-points) to 6.3 min (96 atoms, 24 k-points) on 16 vCPUs (AMD EPYC), summing to 9.4 h.", "PBEsol+U single point, 3 runs (48 atoms, spin-polarised): from 10 s (18 k-points) to 48 s (60 k-points) on 16 vCPUs (AMD EPYC), summing to 75 s.", "PBEsol+U search for the lowest filling of the orbitals (48 atoms, 6 k-points, spin-polarised, light settings): 29 s on 4 vCPUs (AMD EPYC).", "PBEsol+U relaxation (48 atoms, 18 k-points, spin-polarised, 9 steps): 45 s on 16 vCPUs (AMD EPYC).", "PBEsol+U single point with band energies, 3 runs (48 atoms, 60 k-points, spin-polarised): from 53 s (bands at 30 k-points) to 75 s (bands at 66 k-points) on 16 vCPUs (AMD EPYC), summing to 3.4 min.", "PBEsol+U DFPT permittivity and Born charges with their ground state (48 atoms, 32 k-points, 128-point k-mesh for the field's response in a reduced basis, spin-polarised): 16 min on 32 vCPUs (AMD EPYC).", "phonopy, phonon spectrum and thermal properties from given force constants (24 atoms): 8 s on 4 vCPUs (AMD EPYC).", "phonopy, phonon density of states from given force constants (24 atoms): 4 s on 4 vCPUs (AMD EPYC).", "phonopy, phonon dispersion from given force constants (24 atoms): 2 s on 4 vCPUs (AMD EPYC).", "Together these used 161 vCPU-hours."]}}